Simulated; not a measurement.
{"formula": "Rb2YAcS4", "space_group": "P2/m", "property": "band gap", "method": {"name": "HSE06, without phonons or spin–orbit coupling, but for the values that name the coupling", "program": "dft", "known_error": "In our tests on 150 semiconductors to which it gave 1 to 4 eV, HSE06 missed the measured gap by 0.3 eV on average, and was up to about 1 eV too narrow in ionic ones."}, "notes": ["The change that spin–orbit coupling makes to the gap is from HSE06 made self-consistent with it.", "In our tests on 16 gaps under 4 eV, HSE06 with the coupling was 0.2 eV narrower than measured on average, and it can be 1 eV narrower in an ionic crystal.", "Coordinates of k are in the reciprocal axes of the conventional cell."], "structure": {"cell": {"a": 7.365, "b": 4.24, "c": 8.006, "beta": 107.71}, "sites": [["Rb", "1a", 0, 0, 0], ["Rb", "1e", 0.5, 0.5, 0], ["Y", "1f", 0, 0.5, 0.5], ["Ac", "1g", 0.5, 0, 0.5], ["S", "2m", 0.2157, 0, 0.6962], ["S", "2n", 0.2465, 0.5, 0.2966]], "relaxed_in": "r²SCAN+rVV10", "starting_structure": "a calculated one from the Alexandria database"}, "values": {"band_gap_eV": 3.4, "gap_type": "indirect, but nearly direct", "valence_top_at": "Γ", "conduction_bottom_at": "zone-boundary point k = (0.5, 0.5, −0.5)", "least_direct_gap_eV": 3.42, "least_direct_gap_at": "Γ", "band_gap_with_spin_orbit_eV": 3.33, "least_direct_gap_with_spin_orbit_eV": 3.35}, "ground_state": {"method": "r²SCAN+rVV10", "program": "dft", "energy_above_hull_meV_per_atom": 26, "band_gap_eV": 2.8, "band_gap_with_spin_orbit_eV": 2.74, "magnetic_order": "none"}, "run_times": {"this_property": ["HSE06 single point with band energies, 2 runs (8 atoms): 10 s (16 k-points, bands at 1 k-point) and 19 s (48 k-points, bands at 5 k-points) on 16 vCPUs (Intel Xeon).", "HSE06+SOC single point with band energies (8 atoms, 16 k-points, bands at 1 k-point): 2.2 min on 32 vCPUs (Intel Xeon).", "Together these used 80 vCPU-minutes."]}}